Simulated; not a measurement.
{"formula": "K2NaAlAs2", "space_group": "Ibam", "property": "band gap under pressure", "method": {"name": "r²SCAN+rVV10, from cells of slightly less and more volume with the shape and atoms relaxed, at 0 K", "program": "dft", "known_error": "In our tests of r²SCAN on nine mostly stiff crystals without moments, the gap's dE/d ln V was on average 1.0 eV from the measured one and its dE/dP 7 meV per GPa, though a soft crystal's error per GPa can be many times that."}, "notes": ["The remaining notes are on the crystal's structure and ground state.", "The gap in r²SCAN+rVV10 is typically 20 to 30% too narrow, by our tests."], "values": {"gap_slope_with_pressure_meV_per_GPa": 189, "gap_slope_with_log_volume_eV": -5.05, "least_direct_gap_slope_with_log_volume_eV": -4.89, "hydrostatic_bulk_modulus_GPa": 26.7}, "structure": {"cell": {"a": 6.689, "b": 14.841, "c": 6.433}, "sites": [["K", "8j", 0.2356, 0.1752, 0], ["Na", "4a", 0, 0, 0.25], ["Al", "4b", 0.5, 0, 0.25], ["As", "8j", 0.2022, 0.4051, 0]], "relaxed_in": "r²SCAN+rVV10", "starting_structure": "a calculated one from the Materials Project"}, "ground_state": {"method": "r²SCAN+rVV10", "program": "dft", "energy_above_hull_meV_per_atom": 0, "band_gap_eV": 1.68, "magnetic_order": "none"}, "notes_on_the_results": {"notes": ["With 2% less and more volume (steps of 0.02 in ln V), and the shape and atoms relaxed, the pressure changes by +0.56 and −0.51 GPa, which is a bulk modulus of 26.7 GPa. Each 1% of volume changes a by 0.41%, b by 0.33% and c by 0.26%.", "The r²SCAN+rVV10 gap changes by +102 meV when squeezed and by −99 meV when stretched, so dE/d ln V is −5.05 eV and dE/dP is 189.0 meV per GPa.", "The least direct gap changes by +99 meV when squeezed and by −96 meV when stretched, so its dE/d ln V is −4.89 eV and its dE/dP is 183.0 meV per GPa."]}, "run_times": {"this_property": ["r²SCAN+rVV10 relaxation in a fixed cell, 6 runs (12 atoms, 128 k-points): from 11 s (2 steps) to 22 s (3 steps) on 16 vCPUs (AMD EPYC), summing to 94 s.", "r²SCAN+rVV10 single point with band energies, 2 runs (12 atoms, 32 k-points, bands at 31 k-points): 17 to 19 s each on 4 vCPUs (AMD EPYC).", "r²SCAN+rVV10 single point with band energies (12 atoms, 32 k-points, bands at 37 k-points): 8 s on 16 vCPUs (AMD EPYC).", "Together these used 30 vCPU-minutes."]}}